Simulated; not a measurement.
{"formula": "Y2Pt2Cu", "space_group": "Immm", "property": "Bader charges", "method": {"name": "r²SCAN, with Bader's analysis of the density", "program": "our DFT code", "known_error": "In our tests on over 100 crystals, our DFT code's and VASP's mean charges of an element differed by 0.01 e in the median, and by about 0.3 e at most, in perchlorates, where our DFT code's match a calculation with all the electrons."}, "notes": ["A Bader charge is not an oxidation state: in a salt it's usually smaller, and in an alloy it also counts how the atoms share the space.", "Our own script averages the atoms' charges, and gives any maximum of the density on a bond between two like atoms of a non-metal or metalloid to those atoms.", "Electrons between the atoms, as in an electride, count as an atom's unless the density has a maximum there.", "The values leave out spin–orbit coupling."], "values": {"mean_charges_e": {"Y": 1.72, "Pt": -1.61, "Cu": -0.22}, "mean_basin_volumes_Å3": {"Y": 15.4, "Pt": 26.4, "Cu": 16.8}}, "structure": {"cell": {"a": 4.268, "b": 5.699, "c": 8.254}, "sites": [["Y", "4i", 0, 0, 0.3008], ["Pt", "4g", 0, 0.2595, 0], ["Cu", "2b", 0, 0.5, 0.5]], "relaxed_in": "r²SCAN", "starting_structure": "a calculated one from the Alexandria database"}, "ground_state": {"method": "r²SCAN", "program": "our DFT code", "energy_above_hull_meV_per_atom": 61, "magnetic_order": "none"}, "run_times": {"this_property": ["Our DFT code, r²SCAN single point with Bader charges (5 atoms, 864 k-points): 21 s on 4 vCPUs (Intel Xeon)."]}}